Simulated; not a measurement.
{"formula": "Fe3InSnS2", "space_group": "R-3m", "property": "magnetic moments under pressure", "method": {"name": "r²SCAN, from cells of slightly less and more volume with the shape and atoms relaxed, at 0 K", "program": "dft", "known_error": "In our tests of r²SCAN on three strongly magnetic metals, the net moment's fall with pressure was within 12% of the measured one in two of them, but three times too small in YFe₂, and in 29 crystals whose d ln m/d ln V was 1 or more, another meta-GGA found no magnetic order in half, and typically differed by a factor of two in the rest."}, "notes": ["The values leave out spin–orbit coupling.", "The remaining notes are on the crystal's structure and ground state.", "r²SCAN can give a metal moments that are too large, or that the real one lacks, and can choose the wrong order.", "r²SCAN puts the magnetic metals Cr, Fe and Co too low in energy beside many of their compounds, so this crystal's energy above the hull may be too high."], "caution": "Some of these results are doubtful; see the notes after them.", "structure": {"cell": {"a": 5.436, "c": 13.907}, "sites": [["Fe", "9d", 0.5, 0, 0.5], ["In", "3a", 0, 0, 0], ["Sn", "3b", 0, 0, 0.5], ["S", "6c", 0, 0, 0.282]], "relaxed_in": "r²SCAN", "starting_structure": "a calculated one, made by putting other elements into a structure from the Materials Project or the Crystallography Open Database and relaxing it with the learned potential PET-OMat"}, "values": {"log_moment_slope_with_log_volume": null, "hydrostatic_bulk_modulus_GPa": null}, "ground_state": {"method": "r²SCAN", "program": "dft", "energy_above_hull_meV_per_atom": 126, "magnetic_order": "ferromagnetic"}, "notes_on_the_results": {"notes": ["Under pressure the cell's shape doesn't follow smoothly, so the numbers that follow may be far off, and don't count as results. With 2% less and more volume (steps of 0.02 in ln V), and the shape and atoms relaxed, in the same magnetic order, the pressure changes by +1.63 and −1.19 GPa, which is a bulk modulus of 70.3 GPa. Each 1% of volume changes a by 0.31% and c by 0.39%. The integral of the spin density's size, which is 1.22 μB per atom, changes by −1.16% when squeezed and by +2.47% when stretched. Those make no single slope, as where the spin state changes. The squeezed side alone gives a d ln m/d ln V of 0.58 and the stretched side 1.24, and neither counts as a result."]}, "run_times": {"this_property": ["r²SCAN relaxation in a fixed cell, 7 runs (7 atoms, 9×9×9 k-mesh, spin-polarised, 3 steps): 12 to 19 s each on 16 vCPUs (AMD EPYC), summing to 1.9 min."]}}